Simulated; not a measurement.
{"formula": "K2Re3Se6", "space_group": "C2/c", "property": "Bader charges", "method": {"name": "r²SCAN, with Bader's analysis of the density", "program": "our DFT code", "known_error": "In our tests on over 100 crystals, our DFT code's and VASP's mean charges of an element differed by 0.01 e in the median, and by about 0.3 e at most, in perchlorates, where our DFT code's match a calculation with all the electrons."}, "notes": ["Sites are numbered by element in the order of the structure's list, and are given only where an element's atoms differ by 0.05 e or more.", "A Bader charge is not an oxidation state: in a salt it's usually smaller, and in an alloy it also counts how the atoms share the space.", "Our own script averages the atoms' charges, and gives any maximum of the density on a bond between two like atoms of a non-metal or metalloid to those atoms.", "The values leave out spin–orbit coupling.", "The remaining notes are on the crystal's structure and ground state.", "The gap in r²SCAN is typically 20 to 30% too narrow, by our tests."], "values": {"mean_charges_e": {"K": 0.82, "Re": 0.75, "Se": -0.65}, "charges_of_unlike_sites_e": {"Se1": -0.54, "Se2": -0.7, "Se3": -0.92, "Se4": -0.54, "Se5": -0.6, "Se6": -0.61}, "mean_basin_volumes_Å3": {"K": 21.8, "Re": 14.5, "Se": 30.9}}, "structure": {"cell": {"a": 17.308, "b": 10.154, "c": 12.399, "beta": 91.59}, "sites": [["K", "4e", 0, 0.1081, 0.25], ["K", "4e", 0, 0.7192, 0.25], ["K", "8f", 0.1136, 0.2599, 0.0165], ["Re", "8f", 0.1598, 0.344, 0.4743], ["Re", "8f", 0.2085, 0.1779, 0.6245], ["Re", "8f", 0.2097, 0.1102, 0.418], ["Se", "8f", 0.032, 0.4655, 0.4187], ["Se", "8f", 0.0829, 0.1354, 0.5175], ["Se", "8f", 0.1475, 0.0847, 0.8026], ["Se", "8f", 0.1622, 0.4077, 0.6703], ["Se", "8f", 0.1647, 0.2773, 0.2781], ["Se", "8f", 0.243, 0.4564, 0.9328]], "relaxed_in": "r²SCAN", "starting_structure": "a calculated one from the Materials Project"}, "ground_state": {"method": "r²SCAN", "program": "our DFT code", "energy_above_hull_meV_per_atom": 0, "magnetic_order": "none"}, "run_times": {"this_property": ["Our DFT code, r²SCAN single point with Bader charges (44 atoms, 36 k-points): 2.3 min on 16 vCPUs (Intel Xeon)."]}}